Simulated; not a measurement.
{"title": "Selective deposition: H₂ [hydrogen] on what Ru(acac)₃ [tris(acetylacetonato)ruthenium] leaves on amorphous TiO₂ with 4.1 OH per nm²", "notation": "A star marks what is bound to the surface. acac is acetylacetonato. Where an atom is called the face's, it may be the fragment's.", "series": [{"series": "Selective deposition: H₂ [hydrogen] on what Ru(acac)₃ [tris(acetylacetonato)ruthenium] leaves on each surface", "what_changes": "the surface"}, {"series": "Selective deposition: H₂ [hydrogen] on what each precursor leaves on amorphous TiO₂ with 4.1 OH per nm²", "what_changes": "the precursor"}, {"series": "Selective deposition: each co-reactant on what Ru(acac)₃ [tris(acetylacetonato)ruthenium] leaves on amorphous TiO₂ with 4.1 OH per nm²", "what_changes": "the co-reactant"}], "method": {"slab": "The slab is a free film of fixed area, which a learned potential quenched from the melt and r²SCAN+rVV10 relaxed. Its lower part is held, and its back is bare. r²SCAN+rVV10 chose the places of three split water molecules on top, and found none of the potential's annealed forms lower. It carries the product of the fastest first reaction that was found, O–H* + Ru(acac)₃ → O–Ru(acac)₂* + Hacac. For this record DFT relaxed all but the 47 held atoms of the slab's 145 (RuTi₃₆C₁₀H₁₉O₇₉), in a periodic cell of 13.00 by 13.00 Å at 120° (1.46 nm²) that is 32.5 Å high.", "dft": "Plane-wave PAW DFT in our DFT code, with a cutoff of 540 eV (around which the plane waves fade out), the Γ point alone, Gaussian smearing of 0.01 eV and a dipole correction. Each gas is one molecule in a box, at the same cutoff. Structures were converged on r²SCAN+rVV10's own forces, to 0.03 eV/Å unless a doubt says otherwise, by our optimiser, in which a learned potential only chooses the next point. Each energy is then a single point with a search for lower electronic states, magnetic ones included. The values in HSE06-D3(BJ), optB88-vdW and rev-vdW-DF2 are such single points on r²SCAN+rVV10's structures, and not those methods' own minima or saddles. VASP 6.6.1 repeated r²SCAN+rVV10's single points, with its own PAW datasets and a cutoff of 600 eV. ωB97M-V was run only where r²SCAN+rVV10 gives the slab a gap of over 1.2 eV in all the states concerned.", "search_for_poses": "The bound state is the lowest unreacted one that the searches for reactions met, so only places near the reacting sites were tried.", "search_for_reactions": "The sorts of reaction were chosen by rule, from the molecule's groups and the face's sites. Each was searched with the potential PET-MAD (PET-MAD-S 1.6, learned from r²SCAN without spin), with D3(BJ) added, from many docked starts at a few sites of each kind, by climbing from half-made bonds and by driving them. A second search with a learned potential proposed further paths. DFT followed the likeliest paths of the likeliest sorts, going by their tops and by how firmly their products are held. A product is its own path's, and a lower one may lie at another site. A saddle has a negative curvature in DFT, and was followed down on both sides. No barrier was searched for between the gas, the bound state and a path's own start. A lower path, or another reaction altogether, may exist.", "warnings": "The optimiser's points go through the program's interface for dynamics, which can warn of a trajectory's energy whenever the search jumps to an unrelated structure. A real change of electronic state at a given structure shows against its single point, and is then listed as a doubt.", "states": "All of these are r²SCAN+rVV10's, unless a key names another method. An atom's number is its place in the cell, and a bonded neighbour is any atom within about 1.3 times the sum of the covalent radii, which at a saddle can be a mere contact. Energies count from the surface before the step, with any arriving gas far away. An imaginary wavenumber is from DFT's curvature along a direction that the optimiser's model gave, so its size is a lower limit. Atoms' moments are Hirshfeld's. A slab's gap and edges are those of the whole thin slab at its k-points, surface states and underside included, so they aren't the material's own. Where a molecule has no bound empty level, its LUMO is a state of its box. The dipole is the whole cell's, and is positive where its positive end is on top. Lists of vibrations hold the other atoms still, and so can give a smaller imaginary one. Positions are those of the molecule and the atoms that hold it, with the vacuum along +z."}, "known_errors": ["This method's transition states missed our check against measurements: r²SCAN+rVV10 put 18 of 19, mostly of small molecules on silicon and metals, lower against the gas than experiments do, and was off by 0.38 eV on average (76% of their mean size, or 3.7 decades in a rate at 250 °C), and rev-vdW-DF2 by 0.30 eV (59%). A second check judged r²SCAN+rVV10's mean errors by pass marks that we fixed beforehand. Its measurements are mostly of small molecules, and its desorptions mostly of weakly bound ones, near 200 K. The 55 free-energy barriers to desorption from metals were 22% off, mostly too high, which passes, but is no better than guessing one value for all (rev-vdW-DF2 was 30% off, mostly too low, and misses). Without Au and Ag r²SCAN+rVV10's error is 32%, which would miss. The 31 on bare oxides and graphite were 18% off, which passes (rev-vdW-DF2 was 29% off, and misses). The 20 prefactors of desorption were 1.5 decades off, mostly too high, which only just passes, but is no better than guessing one value for all. The 16 free-energy barriers to a first reaction on metals were 26% off, mostly too low, which misses (rev-vdW-DF2 was 26% off, mostly too low, and misses). The 14 free-energy barriers to a layer's decomposition on metals were 51% off, mostly too high, which misses, and is no better than guessing one value for all (rev-vdW-DF2 was 50% off, and misses). The worst was four times too high, in a perfect layer that left its fragments no free site, and 3 more layers gave no value. The 10 chances that a precursor reacts at a collision were 4.2 decades off, too high in 8, which misses, and is no better than guessing one value for all (rev-vdW-DF2 was 4.0 decades off, too high in 8, and misses). About half of those references are our estimates from the dose that saturates a face, whereas the calculation is for its best site. The 12 chances that H₂ or CH₄ reacts at a collision with a metal were 1.6 decades off, too high in 12, which passes (rev-vdW-DF2 was 1.0 decades off, too high in 10, and passes). The 43 full layers' densities were 27% off, which misses. On metals the outcome was right for 42 of 43 molecules that react on heating, and 18 of 27 that leave whole, which misses. Another 5 of its slowest cases hadn't ended. No rate was checked for a precursor of Mo, Ru or Hf, on a native oxide, or for any precursor on a layer.", "In r²SCAN+rVV10, 39 bound states moved by 0.02 eV on average (1% of the binding), and by 0.2 eV at most. The tops of 34 fastest reactions moved by 0.11 eV (11% of the barrier): four were lower by 0.1 to 0.5 eV, and three were higher, the worst by 0.8 and 1.2 eV. Once a slower reaction's top fell by 0.5 eV, which made it the fastest. Both searches share their potentials and their rules for sites, so they can miss the same path.", "Outside the rates, energies are electronic ones, extrapolated to no smearing, with no zero-point, thermal or entropy terms and no spin–orbit coupling. They hold for this slab and coverage, and the slab's size wasn't varied for this case.", "The face is one ideal slab, without steps, defects or impurities other than any that its description names, and it carries one such molecule in each cell.", "These are calculated steps on ideal slabs, and no forecast of whether or where a film grows, even where the methods agree. A rule that we built on such steps called 22 of 50 published cases of selective deposition rightly (44%), where always saying “no selectivity” gets 25."], "doubts": ["The fragment is taken as given. By r²SCAN+rVV10 at 250 °C and 10 Pa it forms at 10^-1.7 s⁻¹ for each site. That first reaction has doubts of its own."], "binding": {"value": {"quantity": "adsorption energy, which is negative where it binds. With its sign turned it's the barrier to desorption, if none lies in the way of adsorption", "eV": {"r²SCAN+rVV10": -0.14, "HSE06-D3(BJ)": -0.14, "optB88-vdW": -0.13, "rev-vdW-DF2": -0.1, "r²SCAN+rVV10 in VASP": -0.14}, "agreement": "The slab's 4 methods with dispersion agree on the sign, and span 0.04 eV, or 29% of r²SCAN+rVV10's value."}, "held_by": "no bond or hydrogen bond, going by distances", "shortest_distances_Å": {"its H to the face's Ti": 2.6}, "states": {"the surface alone": {"bonded_neighbours_Å": {"Ti28": "O89 1.76, O14 1.85, O38 1.85, O102 2.05, O112 2.07"}, "bader_charges_e": {"Ti28": 2.31}, "moments_muB": {"cell": 1.0, "Ru117": 0.79}, "gap_eV": {"r²SCAN+rVV10": 0.9, "HSE06-D3(BJ)": 2.3}, "band_edges_from_the_vacuum_eV": {"r²SCAN+rVV10": {"highest_filled": -4.63, "lowest_empty": -3.73}, "HSE06-D3(BJ)": {"highest_filled": -5.49, "lowest_empty": -3.2}}, "dipole_e_Å": 1.1}, "the free molecule": {"bonded_neighbours_Å": {"H146": "H147 0.74", "H147": "H146 0.74"}, "bader_charges_e": {"H146": 0.0, "H147": 0.0}, "homo_lumo_gap_eV": {"r²SCAN+rVV10": 10.91, "HSE06-D3(BJ)": 11.49}}, "the bound molecule": {"bonded_neighbours_Å": {"Ti28": "O89 1.76, O38 1.85, O14 1.85, O102 2.05, O112 2.08", "H146": "H147 0.75", "H147": "H146 0.75"}, "bader_charges_e": {"Ti28": 2.31, "H146": 0.04, "H147": -0.03, "sum over the atoms from the gas": 0.01}, "moments_muB": {"cell": 1.0, "Ru117": 0.79}, "gap_eV": {"r²SCAN+rVV10": 0.9, "HSE06-D3(BJ)": 2.3}, "dipole_e_Å": 1.12}}, "vibrations": {"method": "r²SCAN+rVV10, harmonic, with imaginary wavenumbers written as negative", "moving_atoms": "H2", "zero_point_energy_less_the_reactants_eV": 0.09, "wavenumbers_per_cm": [4304, 602, 314, 256, 235, 188]}, "positions_Å": "O14 3.49 10.54 14.07; Ti28 2.70 10.07 15.68; O38 3.96 8.97 16.48; O89 1.42 8.95 15.25; O102 1.36 11.62 15.67; O112 3.39 11.66 16.83; H146 1.20 9.69 17.85; H147 1.89 9.80 18.13"}, "reactions": [{"sort": "transfer of its hydrogen to the fragment's acac", "equation": "Ru(acac)₂* + H₂ → RuH(acac)* + Hacac", "reacting_bonds": {"where_the_path's_search_began": "at the grafted Ru, with the molecule's hydrogen going straight to the acac", "bonds_to_form": ["H147–O120", "Ru117–H146"], "bonds_to_break": ["H146–H147"], "bonds_free_to_break_or_stay": ["Ru117–O120", "Ti100–O124", "Ru117–O124"]}, "outcome": "Two saddles were found on the path.", "doubts": ["Some of these results are doubtful; see the notes after them."], "values": [{"quantity": "barrier, from the bound molecule to the highest saddle", "eV": {"r²SCAN+rVV10": 1.46, "HSE06-D3(BJ)": 1.44, "optB88-vdW": 1.5, "rev-vdW-DF2": 1.51, "r²SCAN+rVV10 in VASP": 1.46}, "agreement": "The slab's 4 methods with dispersion span 0.07 eV, or 5% of r²SCAN+rVV10's value."}, {"quantity": "energy of the highest saddle, from the reactants apart", "eV": {"r²SCAN+rVV10": 1.32, "HSE06-D3(BJ)": 1.3, "optB88-vdW": 1.37, "rev-vdW-DF2": 1.42, "r²SCAN+rVV10 in VASP": 1.32}, "agreement": "The slab's 4 methods with dispersion agree on the sign, and span 0.12 eV, or 9% of r²SCAN+rVV10's value."}, {"quantity": "reaction energy with all the products on the surface, from the reactants apart", "eV": {"r²SCAN+rVV10": 0.85, "HSE06-D3(BJ)": 0.68, "optB88-vdW": 0.9, "rev-vdW-DF2": 0.89, "r²SCAN+rVV10 in VASP": 0.85}, "agreement": "The slab's 4 methods with dispersion agree on the sign, and span 0.22 eV, or 26% of r²SCAN+rVV10's value."}, {"quantity": "reaction energy with the by-product in the gas, from the reactants apart", "eV": {"r²SCAN+rVV10": 1.34, "HSE06-D3(BJ)": 1.16, "optB88-vdW": 1.44, "rev-vdW-DF2": 1.16, "r²SCAN+rVV10 in VASP": 1.34}, "agreement": "The slab's 4 methods with dispersion agree on the sign, and span 0.28 eV, or 21% of r²SCAN+rVV10's value."}, {"quantity": "desorption energy of the by-product, which includes the surface's relaxation afterwards, with no barrier searched for", "eV": {"r²SCAN+rVV10": 0.49, "HSE06-D3(BJ)": 0.48, "optB88-vdW": 0.54, "rev-vdW-DF2": 0.27, "r²SCAN+rVV10 in VASP": 0.49}, "agreement": "The slab's 4 methods with dispersion agree on the sign, and span 0.27 eV, or 55% of r²SCAN+rVV10's value."}], "notes": ["Where two minima follow each other on the path, the saddle between them wasn't located. They can differ in conformation or in bonding."], "states": [{"state": "the path's start", "is": "a minimum", "energy_eV": -0.05, "lengths_Å": {"H147–O120": 3.61, "Ru117–H146": 4.23, "H146–H147": 0.74, "Ru117–O120": 2.01, "Ti100–O124": 2.31, "Ru117–O124": 2.01}}, {"state": "intermediate 1", "is": "a minimum", "energy_eV": -0.08, "lengths_Å": {"H147–O120": 2.67, "Ru117–H146": 4.65, "H146–H147": 0.74, "Ru117–O120": 2.0, "Ti100–O124": 2.32, "Ru117–O124": 2.01}}, {"state": "saddle 1", "is": "a saddle", "energy_eV": 1.32, "lengths_Å": {"H147–O120": 2.2, "Ru117–H146": 1.95, "H146–H147": 0.78, "Ru117–O120": 2.58, "Ti100–O124": 2.2, "Ru117–O124": 2.12}, "angles_deg": {"H146–H147–O120": 85, "Ru117–O120–H147": 48, "H147–H146–Ru117": 79, "O120–Ru117–H146": 58, "O124–Ru117–H146": 116}, "imaginary_wavenumber_per_cm": 126, "bonded_neighbours_Å": {"Ti100": "O115 1.76, O89 1.86, O11 1.87, O71 2.10, O50 2.19, O124 2.20", "Ru117": "O115 1.94, O138 1.98, O134 2.00, O71 2.06, O124 2.12, H146 1.95, H147 1.96", "O120": "C119 1.24", "O124": "C122 1.30, Ru117 2.12, Ti100 2.20", "H146": "H147 0.78, Ru117 1.95", "H147": "H146 0.78, Ru117 1.96"}, "bader_charges_e": {"Ti100": 2.31, "Ru117": 1.6, "O120": -1.19, "O124": -1.23, "H146": 0.0, "H147": 0.05}, "moments_muB": {"cell": 1.0, "Ru117": 0.77}, "gap_eV": {"r²SCAN+rVV10": 1.09, "HSE06-D3(BJ)": 2.5}, "dipole_e_Å": 1.08}, {"state": "intermediate 2", "is": "a minimum", "energy_eV": 0.85, "lengths_Å": {"H147–O120": 1.02, "Ru117–H146": 1.59, "H146–H147": 1.41, "Ru117–O120": 3.32, "Ti100–O124": 2.43, "Ru117–O124": 2.08}}, {"state": "saddle 2", "is": "a saddle", "energy_eV": 1.1, "lengths_Å": {"H147–O120": 1.39, "Ru117–H146": 1.65, "H146–H147": 0.96, "Ru117–O120": 3.18, "Ti100–O124": 2.33, "Ru117–O124": 2.06}, "angles_deg": {"H146–H147–O120": 144, "Ru117–O120–H147": 15, "H147–H146–Ru117": 88, "O120–Ru117–H146": 42, "O124–Ru117–H146": 111}, "imaginary_wavenumber_per_cm": 414, "bonded_neighbours_Å": {"Ti100": "O115 1.71, O11 1.88, O89 1.88, O71 2.12, O50 2.27, O124 2.33", "Ru117": "H146 1.65, H147 1.87, O138 1.97, O134 1.97, O71 2.03, O124 2.06, O115 2.10", "O120": "C119 1.25", "O124": "C122 1.30, Ru117 2.06, Ti100 2.33", "H146": "H147 0.96, Ru117 1.65", "H147": "H146 0.96, Ru117 1.87"}, "bader_charges_e": {"Ti100": 2.27, "Ru117": 1.52, "O120": -1.17, "O124": -1.22, "H146": -0.18, "H147": 0.33}, "moments_muB": {"cell": 1.0, "Ru117": 0.79}, "gap_eV": {"r²SCAN+rVV10": 1.04, "HSE06-D3(BJ)": 2.46}, "dipole_e_Å": 1.04}, {"state": "intermediate 3", "is": "a minimum", "energy_eV": 1.1, "lengths_Å": {"H147–O120": 1.58, "Ru117–H146": 1.68, "H146–H147": 0.89, "Ru117–O120": 3.24, "Ti100–O124": 2.33, "Ru117–O124": 2.05}, "other_bonds_since_the_reactants": "Ru117–H147 formed"}, {"state": "the path's end", "is": "a minimum", "energy_eV": 0.85, "lengths_Å": {"H147–O120": 1.02, "Ru117–H146": 1.59, "H146–H147": 1.41, "Ru117–O120": 3.31, "Ti100–O124": 2.43, "Ru117–O124": 2.08}, "bonded_neighbours_Å": {"Ti100": "O115 1.69, O11 1.88, O89 1.90, O71 2.07, O50 2.31, O124 2.43", "Ru117": "H146 1.59, O138 1.96, O134 1.96, O71 2.02, O124 2.08, O115 2.20", "O120": "H147 1.02, C119 1.30", "O124": "C122 1.28, Ru117 2.08, Ti100 2.43", "H146": "Ru117 1.59", "H147": "O120 1.02"}, "bader_charges_e": {"Ti100": 2.25, "Ru117": 1.42, "O120": -1.18, "O124": -1.23, "H146": -0.23, "H147": 0.58}, "moments_muB": {"cell": 1.0, "Ru117": 0.82}, "gap_eV": {"r²SCAN+rVV10": 0.98, "HSE06-D3(BJ)": 2.38}, "dipole_e_Å": 1.13}, {"state": "the surface after the step", "is": "a minimum", "lengths_Å": {"Ru117–H146": 1.55}, "bonded_neighbours_Å": {"Ti100": "O115 1.77, O89 1.84, O11 1.86, O50 2.11, O71 2.18", "Ru117": "H146 1.55, O115 1.95, O134 1.96, O138 1.99, O71 2.04", "H146": "Ru117 1.55"}, "bader_charges_e": {"Ti100": 2.22, "Ru117": 1.29, "H146": -0.09}, "moments_muB": {"cell": 1.0, "Ru117": 0.82, "O115": 0.11}, "gap_eV": {"r²SCAN+rVV10": 1.28, "HSE06-D3(BJ)": 2.33}, "band_edges_from_the_vacuum_eV": {"r²SCAN+rVV10": {"highest_filled": -5.31, "lowest_empty": -4.03}, "HSE06-D3(BJ)": {"highest_filled": -5.96, "lowest_empty": -3.62}}, "dipole_e_Å": 0.77}, {"state": "the leaving gas", "is": "a molecule of C₅H₈O₂", "lengths_Å": {"H147–O120": 1.03}, "bonded_neighbours_Å": {"O120": "H147 1.03, C119 1.32", "O124": "C122 1.25", "H147": "O120 1.03"}, "bader_charges_e": {"O120": -1.2, "O124": -1.2, "H147": 0.64}, "homo_lumo_gap_eV": {"r²SCAN+rVV10": 4.08, "HSE06-D3(BJ)": 4.96}}], "vibrations_at_its_top": {"method": "r²SCAN+rVV10, harmonic, with imaginary wavenumbers written as negative", "moving_atoms": "C5H9O2", "zero_point_energy_less_the_reactants_eV": 0.11, "wavenumbers_per_cm": [3823, 3187, 3146, 3136, 3092, 3090, 3024, 3019, 1647, 1553, 1478, 1472, 1460, 1454, 1416, 1395, 1365, 1270, 1205, 1165, 1066, 1048, 1037, 1031, 953, 943, 799, 749, 675, 654, 571, 533, 460, 447, 408, 369, 319, 254, 220, 202, 191, 174, 139, 120, 91, 72, 52, -136]}, "positions_Å": {"saddle 1": "O11 -1.01 9.19 14.10; O50 0.50 6.86 13.88; O71 -1.89 6.91 15.58; O89 1.49 8.89 15.43; Ti100 -0.23 8.19 15.46; O115 -0.94 8.86 16.93; Ru117 -1.71 7.21 17.61; C118 -0.82 2.53 18.12; C119 -0.62 3.97 17.72; O120 -1.61 4.64 17.35; C121 0.71 4.47 17.75; C122 1.07 5.71 17.30; C123 2.50 6.09 17.15; O124 0.24 6.66 16.98; H125 -0.47 1.88 17.31; H126 -1.87 2.33 18.31; H127 -0.22 2.30 19.01; H128 1.50 3.79 18.04; H129 2.75 6.87 17.86; H130 2.64 6.50 16.15; H131 3.17 5.24 17.29; O134 -1.08 7.72 19.44; O138 -3.44 8.15 17.75; H146 -2.56 6.00 18.89; H147 -3.07 5.98 18.31", "the surface after the step": "O11 -1.17 9.17 14.01; O50 0.48 6.84 13.83; O71 -1.76 6.75 15.61; O89 1.51 8.94 15.17; Ti100 -0.18 8.23 15.28; O115 -0.54 8.54 16.98; Ru117 -0.53 6.61 17.23; O134 0.74 6.64 18.73; O138 -0.83 4.66 17.51; H146 0.65 6.22 16.30"}, "notes_on_the_results": {"doubts": ["H146–H147 parted between intermediate 3 and the path's end, where no saddle was located, so the saddles given are those of other parts of the step."]}}], "rates": {"about": "Rates are by transition-state theory, from each named method's energies on r²SCAN+rVV10's structures, with a value for each temperature. The spread is the range of the methods' logarithms. rev-vdW-DF2 and optB88-vdW are close kin, so their agreement shows little. Gases are ideal, with their translation, rigid rotation, symmetry number and spin. Calculated vibrations are r²SCAN+rVV10's harmonic ones, of the whole molecule and of the surface's light atoms that it engages. A small imaginary one counts as real, and any under 50 cm⁻¹ is raised to that. Every site is taken to cover 0.2 nm², to match the calculated one, to ignore its neighbours and to trap each molecule that strikes it while it's empty. Desorption follows from that by detailed balance. “At once” marks a constant over kT/h, about 10¹³ s⁻¹, where this theory fails and no spread is given. A reaction's rate is how fast an unreacted site is converted for good, if that were its only reaction. A product can fall back until its by-product leaves, or until a further step uses it up, which is assumed to take a second. Only the time that a site spends unreacted is counted, so a rate can exceed that step's. The rate includes the wait for a molecule, so it can't exceed the collisions, and methods that all reach that limit may still differ on the barrier. Tunnelling, other conformers and a weakly bound molecule's free gliding are left out, so the spread isn't the whole error. These are single steps on an ideal face, and not rates of growth.", "celsius": [150, 250, 350, 450], "log10_collisions_with_a_site_per_second": [5.3, 5.2, 5.2, 5.1], "the_whole_molecule": {"vibrations": "calculated", "entropy_of_adsorption_J_per_mol_K_at_250_C_and_1_bar": -95, "desorption": {"log10_rate_constant_per_second": {"r²SCAN+rVV10": ["at once", "at once", "at once", "at once"], "rev-vdW-DF2": ["at once", "at once", "at once", "at once"], "optB88-vdW": ["at once", "at once", "at once", "at once"], "HSE06-D3(BJ)": ["at once", "at once", "at once", "at once"]}}, "log10_share_of_sites_taken_if_it_did_not_react": {"r²SCAN+rVV10": [-8.2, -8.3, -8.4, -8.5], "rev-vdW-DF2": [-8.7, -8.8, -8.8, -8.8], "optB88-vdW": [-8.3, -8.4, -8.5, -8.6], "HSE06-D3(BJ)": [-8.2, -8.3, -8.4, -8.5], "spread": [0.5, 0.5, 0.4, 0.3]}}, "reactions": [{"equation": "Ru(acac)₂* + H₂ → RuH(acac)* + Hacac", "vibrations": "calculated", "over_its_transition_state_from_the_bound_molecule": {"log10_prefactor_per_second_at_250_C": 12.4, "arrhenius_activation_energy_eV_at_250_C": {"r²SCAN+rVV10": 1.47, "rev-vdW-DF2": 1.52, "optB88-vdW": 1.5, "HSE06-D3(BJ)": 1.45}, "log10_rate_constant_per_second": {"r²SCAN+rVV10": [-5.2, -1.8, 0.5, 2.1], "rev-vdW-DF2": [-5.7, -2.3, 0.1, 1.8], "optB88-vdW": [-5.6, -2.1, 0.2, 1.9], "HSE06-D3(BJ)": [-4.9, -1.6, 0.7, 2.3], "spread": [0.8, 0.7, 0.6, 0.5]}}, "log10_reverse_rate_constant_per_second": {"r²SCAN+rVV10": [8.3, 9.2, 9.9, 10.3], "rev-vdW-DF2": [7.7, 8.7, 9.5], "optB88-vdW": [8.4, 9.3, 9.9, 10.4], "HSE06-D3(BJ)": [6.5, 7.8, 8.7, 9.3]}, "desorption_of_its_by_product": "at once", "log10_chance_that_a_colliding_molecule_reacts_before_it_leaves": {"r²SCAN+rVV10": [-18.6, -15.3, -13.1, -11.5], "rev-vdW-DF2": [-19.7, -16.2, -13.9, -12.1], "optB88-vdW": [-19.1, -15.8, -13.5, -11.8], "HSE06-D3(BJ)": [-18.3, -15.1, -12.9, -11.4], "spread": [1.4, 1.1, 1.0, 0.7]}, "log10_rate_per_site_per_second": {"r²SCAN+rVV10": [-13.3, -10.1, -8.0, -6.4], "rev-vdW-DF2": [-14.4, -11.0, -8.7, -7.0], "optB88-vdW": [-13.9, -10.6, -8.3, -6.7], "HSE06-D3(BJ)": [-13.1, -9.9, -7.8, -6.2], "spread": [1.3, 1.1, 0.9, 0.8]}}]}, "notes_on_the_results": {"doubts": ["This is one patch of 1.5 nm² of one glass, whose sites differ from each other and from other patches'. It has a hollow about 5 Å deep. In r²SCAN+rVV10 its three water molecules gain 1.35, 1.05 and 0.44 eV in turn, so the last is too weakly bound to stay even in moist air, and the second would probably desorb in a hot, dry reactor."]}, "run_times": ["r²SCAN+rVV10 relaxation in our DFT code, with the learned potential PET-MAD choosing the steps, 6 runs (132 to 147 atoms): 512 to 4,787 s each on 16 vCPUs (AMD EPYC, Intel Xeon).", "r²SCAN+rVV10 single point in our DFT code, with a search for lower electronic states, 13 runs (132 to 147 atoms): 175 to 728 s each on 16 vCPUs (AMD EPYC, Intel Xeon).", "r²SCAN+rVV10 relaxation of a molecule in our DFT code, with the learned potential PET-MAD choosing the steps, 2 runs (2 to 15 atoms): 13 to 40 s each on 8 vCPUs (AMD EPYC).", "r²SCAN+rVV10 single point of a molecule in our DFT code, with a search for lower electronic states, 2 runs (2 to 15 atoms): 18 to 37 s each on 8 vCPUs (AMD EPYC).", "search for the step's paths with the learned potential PET-MAD and D3(BJ) (147 atoms): 2,975 s on 16 vCPUs (AMD EPYC).", "first guesses at the step's saddles with the learned potential PET-MAD and D3(BJ) (147 atoms): 602 s on 16 vCPUs (AMD EPYC).", "searches for saddles and their ends with a learned potential, and not DFT, 3 runs (147 atoms): 33 to 353 s each on one shared H100.", "checks of the proposed structures with the learned potential PET-MAD and D3(BJ) (147 atoms): 653 s on 8 vCPUs (Intel Xeon).", "r²SCAN+rVV10 search for saddles and their ends in our DFT code, with the learned potential PET-MAD choosing the steps (147 atoms): 8,234 s on 32 vCPUs (AMD EPYC).", "anneals by molecular dynamics, and relaxations with a learned potential, and not DFT (132 atoms): 62 s on one shared H100.", "rev-vdW-DF2 single point of a molecule in our DFT code, with a search for lower electronic states, 2 runs (2 to 15 atoms): 10 to 27 s each on 8 vCPUs (AMD EPYC).", "optB88-vdW single point of a molecule in our DFT code, with a search for lower electronic states, 2 runs (2 to 15 atoms): 10 to 28 s each on 8 vCPUs (AMD EPYC).", "HSE06-D3(BJ) single point of a molecule in our DFT code, with a search for lower electronic states, 2 runs (2 to 15 atoms): 9 to 35 s each on 8 vCPUs (AMD EPYC).", "rev-vdW-DF2 single point in our DFT code, with a search for lower electronic states (145 atoms): 297 s on 16 vCPUs (Intel Xeon).", "optB88-vdW single point in our DFT code, with a search for lower electronic states (145 atoms): 408 s on 16 vCPUs (Intel Xeon).", "HSE06-D3(BJ) single point in our DFT code, with a search for lower electronic states (145 atoms): 913 s on 16 vCPUs (Intel Xeon).", "rev-vdW-DF2 single points on 5 structures in our DFT code, with a search for lower electronic states (147 atoms): 574 s on 16 vCPUs (Intel Xeon).", "optB88-vdW single points on 5 structures in our DFT code, with a search for lower electronic states (147 atoms): 524 s on 16 vCPUs (AMD EPYC).", "HSE06-D3(BJ) single points on 5 structures in our DFT code, with a search for lower electronic states (147 atoms): 9,965 s on 16 vCPUs (Intel Xeon).", "r²SCAN+rVV10 force constants by finite differences in our DFT code, 7 runs (132 to 147 atoms): 460 to 4,274 s each on 16 vCPUs (AMD EPYC, Intel Xeon).", "r²SCAN+rVV10 force constants by finite differences in our DFT code, 2 runs (2 to 15 atoms): 25 to 586 s each on 8 vCPUs (AMD EPYC, Intel Xeon)."]}